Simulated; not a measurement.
{"formula": "K3TaPo2Se2", "space_group": "Fmm2", "property": "spin–orbit splittings at the band edges", "method": {"name": "r²SCAN with spin–orbit coupling", "program": "dft", "known_error": "In our tests on 11 semiconductors with no atom heavier than tellurium, r²SCAN's split-off energies were typically 5% under the measured ones (in Carrier and Wei, arXiv:cond-mat/0403409), while its gaps are usually too narrow, and its spin splittings have had only one test against measurement (Sakano et al., arXiv:1205.3005)."}, "notes": ["The bands, and so the gap, were made self-consistent with spin–orbit coupling, with no atom moved.", "Coordinates of k are in the reciprocal axes of the conventional cell.", "The remaining notes are on the crystal's structure and ground state.", "Nearly all the compounds of Po from which the hull is built are copies of like elements' compounds, so a missing competing phase is likelier than usual.", "Without spin–orbit coupling, the gap in r²SCAN+rVV10 of a compound of Pb, Bi or Po can be far wider than the real one, as it is in PbTe and Bi₂Te₃.", "With spin–orbit coupling a gap in r²SCAN+rVV10 is usually too narrow, so it needn't be nearer the real one than the gap without."], "structure": {"cell": {"a": 11.049, "b": 12.301, "c": 8.581}, "sites": [["K", "4a", 0, 0, 0], ["K", "8b", 0.25, 0.25, 0.0915], ["Ta", "4a", 0, 0, 0.5222], ["Po", "8c", 0, 0.1841, 0.3432], ["Se", "8d", 0.1752, 0, 0.6829]], "relaxed_in": "r²SCAN+rVV10", "starting_structure": "a guess, made by putting other elements into another crystal's structure, with its cell estimated from like compounds, by learned potentials and a fit to DFT's volumes"}, "values": {"r²SCAN_gap_without_the_coupling_eV": 1.55, "r²SCAN_gap_with_the_coupling_eV": 1.23, "valence_top_at": "near k = (0.03, 0, 1)", "conduction_bottom_at": "near k = (0, 0.04, 1)", "valence_spin_splitting_meV": 2, "valence_spin_splitting_coefficient_α_eV_Å": 0.06, "conduction_spin_splitting_meV": 15, "conduction_spin_splitting_coefficient_α_eV_Å": 0.35}, "ground_state": {"method": "r²SCAN+rVV10", "program": "dft", "energy_above_hull_meV_per_atom": 38, "magnetic_order": "none"}, "notes_on_the_results": {"notes": ["Without the coupling, neither edge is a threefold level that lies clear of the other bands, so no split-off energy is given.", "Spins at the valence edge: the band's two branches lie 2.1 meV apart. The edge lies 0.018 Å⁻¹ from the zone-boundary point k = (0, 0, 1), where time reversal makes them meet, and under 1 meV higher than the band there. Near that point they part by 2αk, with a linear coefficient α of 0.06 eV Å along [1 0 0], under 0.05 along [0 1 0], and next to nothing at right angles to both. The spins keep mostly to one axis, along [0 1 0]. Their component along it makes up 97% of their squared length, with each direction of k weighted by its splitting squared. But the spin–orbit field that splits the branches keeps less to one axis than the spins do, since they follow it more fully along some axes than along others. The field's share, which is the largest α² over the sum of α² along α's three principal axes, is 90%, and counts as the overall share. Rashba's pattern makes up 32% of the spins' squared length, with the same weights.", "Spins at the conduction edge: the band's two branches lie 15 meV apart. The edge lies 0.021 Å⁻¹ from the zone-boundary point k = (0, 0, 1), where time reversal makes them meet, and 4.0 meV lower than the band there. Near that point they part by 2αk, with a linear coefficient α of 0.35 eV Å along [0 1 0] and next to nothing across it. The spins keep mostly to one axis, along [1 0 0]. Their component along it makes up 100% of their squared length, with each direction of k weighted by its splitting squared. Rashba's pattern makes up 51% of the spins' squared length, with the same weights."]}, "run_times": {"this_property": ["r²SCAN single point, 2 runs (8 atoms): 18 s (32 k-points) and 48 s (189 k-points) on 4 vCPUs (Intel Xeon).", "r²SCAN single point with band energies, 2 runs (8 atoms, 32 k-points): 32 s (bands at 4 k-points) and 53 s (bands at 51 k-points) on 4 vCPUs (Intel Xeon).", "r²SCAN+SOC single point with band energies (8 atoms, 32 k-points, with a search for the band edges over many further k-points): 3.3 min on 16 vCPUs (Intel Xeon).", "Together these used 63 vCPU-minutes."]}}